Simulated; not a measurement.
{"property": "capture of carriers at a defect's level", "host": "β-Si₃N₄", "formula": "Si3N4", "space_group": "P6_3/m", "defect": "O on a site of N next to Si on a site of N", "symbol": "O_N–Si_N", "level": "(+2/+1)", "lies_on": "site 1 of N's 2 kinds (3 Si at a mean 1.73 Å in the crystal) and site 1 of N's 2 kinds (3 Si at a mean 1.73 Å in the crystal)", "series": ["Capture at the levels of O_N–Si_N in β-Si₃N₄", "Capture at the (+2/+1) level of O_N in β-Si₃N₄, alone and with a neighbouring defect", "Capture at the (+2/+1) level of Si_N in β-Si₃N₄, alone and with a neighbouring defect"], "method": "Every value is calculated by DFT, and not measured, in our plane-wave PAW DFT code. Each is under its method's name: the screened hybrid HSE06; DD-r²SCAN, which is r²SCAN with a share of 1/ε∞ = 0.248 of unscreened exact exchange; the middle-range hybrid HISS; or plain r²SCAN, whose gap is too narrow. The cell has 168 sites, on r²SCAN's lattice, with one mean-value k-point and smooth cutoffs centred on 510 eV (HSE06 and HISS) and 540 eV (DD-r²SCAN and r²SCAN). Each charge's start came from a search of many sites, shapes and spins in r²SCAN and HSE06, on an earlier build. HSE06 relaxed those starts. To find two states that a downhill path joins, one charge's structure is then given the other charge and relaxed. Each method relaxed both states at those spins, and followed each along the line through the minima, with closed shells kept unpolarised. Lower electronic states were searched for at both minima's structures, and not at the other points. The points take a looser SCF tolerance than the default, which moved a test's energy by under 0.2 meV. Where the carrier leaves its orbital on the defect, the difference of the two curves is extended as a straight line. Levels have Kumagai and Oba's correction (Phys. Rev. B 89, 195205), and count from that method's own band edges. The ions beyond the cell are added, as a second vibration that a point charge displaces, to the relaxation energies, Huang–Rhys factors, light, barriers and cross-sections. Cross-sections follow Alkauskas, Yan and Van de Walle (Phys. Rev. B 90, 075202), on each method's anharmonic curves. All take HSE06's electron–phonon coupling with the bands within 26 meV of the edge, uncorrected for the cell's charge, and a point charge's Sommerfeld factor at HSE06's harmonic mean mass. That analysis is by our own code. There is no spin–orbit coupling, dispersion term, vibrational entropy or narrowing of the gap by vibrations.", "lab_check": {"result": "This kind missed most of the marks that were set before it was compared with measurements. Only its levels passed. The figures are HSE06's, mostly for Si, Ge and GaN, and no gate oxide or silicon nitride was checked.", "levels": "Passed in HSE06 and DD-r²SCAN, and missed in the other two. 55 of 57 were found, and missed by 0.13 eV on average (10% of the gap), and by up to 0.67. DD-r²SCAN's missed by 0.13, HISS's by 0.18 and r²SCAN's by 0.28. Differences within a host missed by 0.14 eV, which is 90% of their mean size, though those over 0.2 eV had the right sign in 93% of pairs. The only three in oxides (Ga₂O₃ and ZnO) were all about 0.4 eV too shallow (34 to 71% of their depth). HSE06's gaps of GaN and AlN are 8% too narrow, and the other hybrids' 5 to 16% too wide. Oxides' gaps may be further off.", "relaxation_energies": "Missed. 20 were too large by 0.17 eV on average (53% of the measured mean), as an offset and not a factor, and the other hybrids' were larger still. In GaN about 0.07 eV of that comes from how the measured ones are defined. Changes within a host were good to 28%, and those over 0.1 eV had the right sign in 96% of pairs. Ten phonon energies were 37% too low, largely as they leave out the ions beyond the cell.", "light": "Missed. All 16 energies were too low, by 0.45 eV on average (17%; DD-r²SCAN's missed by 12% and HISS's by 11%) and by up to 1.3 in ZnO, though changes over 0.2 eV within a host all had the right sign. Ten widths in GaN were within 11% on average, but their order was unreliable.", "cross_sections": "Missed badly. 30 of 44 got a value. The 16 that release under three times their relaxation energy were off by a median factor of 10, and by up to 10⁵. The other 14 were off by a median factor of about 6,000, and by up to 10¹⁰ or more, nearly all too low, as were all 7 at attractive centres.", "barriers": "Missed. The cross-sections' own had a value for only 11, which missed by 0.02 eV on average, or as much as their size. Of the 16 classical barriers on the curves, 8 were under 0.1 eV, and the rest were 0.12 to 2.3 eV. So a high barrier or a small cross-section here doesn't show that the real capture is slow."}, "known_error": "A random sample, of 69 levels of 25 defects, was repeated in HSE06 in a cell about twice as large, at one k-point. In gaps over 2 eV the levels moved by 0.3% of the gap on average, the relaxation energies by 1.5% of their mean and the barriers by 5% of theirs. In narrower gaps those were 1.3%, 7% and 27%, the last mostly in a few cases. Cross-sections typically moved under twofold, but at worst by over 10⁵ (in Ge). By the later, fuller set of those repeats, about one in nine distances between the minima, and one in seven Huang–Rhys factors, moved by 10% or more. Searching 26 crossings in all coordinates changed their barriers by about 20% of their mean, and lowered 5 by over 0.1 eV. In a small cell, VASP's HSE06 repeated 172 sums of the two relaxation energies to 0.3% of their mean in the wider gaps, and to 0.5% in the narrower. In one more it ended in another electronic state, and was 55% higher. A barrier that rests on an extended curve is rough. Searching 61 defects again, with three times the random moves, found a lower state at 7 of their 183 stable charges (4%).", "definitions": "Q is the mass-weighted distance along the straight line from the higher charge's minimum (x = 0) to the lower's (x = 1). A charge's relaxation energy is its energy at the other's structure above its own minimum. Its phonon energy is from the cell's curvature along Q about that minimum, and its Huang–Rhys factor counts the phonons in its relaxation. A barrier on the curves is the least classical energy at which the two states meet, with the carrier at its band's edge. Tunnelling or a crossing off the line can make a real activation energy far lower, and a repulsive centre's field adds to it. Marcus's is (released − λ)²/4λ, for the mean relaxation energy λ, where the two are within twofold. A capture is inverted if it releases more than the final charge's relaxation energy. Light's energies are vertical ones, between the level and that band's edge. They're given where they lie in the gap and both charges keep the carrier on the defect, and don't show that it glows. A width is at half height, for a Gaussian. It takes one vibration along the line for all those in the cell, and so is narrower than they would give wherever soft and stiff ones both take part. A cross-section is for direct capture by many phonons alone, into one final structure, and is the coefficient over √(3kT/m), with the density-of-states mass. It leaves out capture through excited or hydrogen-like states, other vibrations, Auger capture and light, so a real one can be far larger. The carrier is taken to be in its band, though many oxides trap holes by themselves. A host's atom between the sites, with an empty site beside it, has sometimes just swung aside by about 1 Å, with its bonds whole. A small v is a vacancy.", "notes_with_values_in_HSE06_unless_they_name_another_method": ["Some of these results are doubtful; see the notes after them."], "band_gap_eV": {"HSE06": 5.77, "DD-r²SCAN": 6.95, "HISS": 6.62, "r²SCAN": 4.99}, "level_above_valence_band_eV": {"HSE06": 3.2, "DD-r²SCAN": 3.67, "HISS": 3.72, "r²SCAN": 2.47}, "distance_between_the_minima_u½Å": {"HSE06": 3.48, "DD-r²SCAN": 3.55, "HISS": 3.56, "r²SCAN": 3.5}, "longest_move_of_an_atom_Å": {"HSE06": 0.57, "DD-r²SCAN": 0.58, "HISS": 0.58, "r²SCAN": 0.57}, "part_of_each_relaxation_energy_from_ions_beyond_the_cell_eV": 0.21, "states": [{"charge": 2, "net_spin_μB": 0, "structure_in_HSE06": "One Si lies 0.61 Å from a 3-fold site of N, with 1 N at 1.90 Å and 3 Si at 2.18 Å. One O lies on a 3-fold site of N, with 3 Si at 1.82 Å. Those two atoms are 3.39 Å apart.", "relaxation_energy_eV": {"HSE06": 1.67, "DD-r²SCAN": 1.72, "HISS": 1.75, "r²SCAN": 1.59}, "phonon_energy_meV": {"HSE06": 57, "DD-r²SCAN": 57, "HISS": 58, "r²SCAN": 55}, "Huang_Rhys_factor": {"HSE06": 27.0, "DD-r²SCAN": 28.0, "HISS": 28.0, "r²SCAN": 27.0}}, {"charge": 1, "net_spin_μB": 1, "structure_in_HSE06": "One Si lies on a 3-fold site of N, with 3 Si at 2.13 Å and 1 N at 2.75 Å. One O lies on a 3-fold site of N, with 3 Si at 1.83 Å. Those two atoms are 2.92 Å apart.", "relaxation_energy_eV": {"HSE06": 1.19, "DD-r²SCAN": 1.36, "HISS": 1.4, "r²SCAN": 1.23}, "phonon_energy_meV": {"HSE06": 27, "DD-r²SCAN": 29, "HISS": 30, "r²SCAN": 28}, "Huang_Rhys_factor": {"HSE06": 38.0, "DD-r²SCAN": 41.0, "HISS": 42.0, "r²SCAN": 38.0}}], "electron_capture": {"reaction": "O_N–Si_N(+2) + e⁻ → O_N–Si_N(+1)", "centre": "attractive", "energy_released_eV": {"HSE06": 2.57, "DD-r²SCAN": 3.28, "HISS": 2.9, "r²SCAN": 2.51}, "barrier_on_the_curves_eV": {"DD-r²SCAN": "over 2.5"}, "Marcus's_barrier_eV": {"HSE06": 0.23, "DD-r²SCAN": 0.49, "HISS": 0.28, "r²SCAN": 0.22}, "emitted_light_eV": {"HSE06": 1.37, "DD-r²SCAN": 1.92, "HISS": 1.51, "r²SCAN": 1.29}, "its_width_at_0_K_eV": {"HSE06": 0.48, "DD-r²SCAN": 0.5, "HISS": 0.5, "r²SCAN": 0.48}, "absorbed_light_that_frees_the_carrier_eV": {"HSE06": 4.24, "DD-r²SCAN": 4.99, "HISS": 4.66, "r²SCAN": 4.1}, "doubts_on_the_cross_section": "With the coupling at O_N–Si_N(+2) instead, HSE06 gives 1.7e-19 cm². An attractive centre often captures much faster through its hydrogen-like states.", "direct_multiphonon_cross_section_at_300_K_cm²": {"HSE06": 2.5e-17, "DD-r²SCAN": 8.3e-21, "HISS": 6e-18, "r²SCAN": 9.2e-17}, "its_range_among_the_hybrids_in_decades": 3.5, "in_HSE06": {"coupling_eV_per_u½Å": 0.097, "coupling_taken_at": "O_N–Si_N(+1)", "Sommerfeld_factor_at_300_K": 29.0, "coefficient_at_300_K_cm³_per_s": 3.4e-10, "cross_section_cm²": {"150 K": 3.9e-17, "450 K": 2.6e-17}, "its_activation_energy_near_300_K_eV": -0.01}}, "hole_capture": {"reaction": "O_N–Si_N(+1) + h⁺ → O_N–Si_N(+2)", "centre": "repulsive", "energy_released_eV": {"HSE06": 3.2, "DD-r²SCAN": 3.67, "HISS": 3.72, "r²SCAN": 2.47}, "barrier_on_the_curves_eV": {"DD-r²SCAN": "not found, as the level stops moving", "HISS": "not found, as the level stops moving"}, "Marcus's_barrier_eV": {"HSE06": 0.55, "DD-r²SCAN": 0.74, "HISS": 0.73, "r²SCAN": 0.2}, "emitted_light_eV": {"HSE06": 1.53, "DD-r²SCAN": 1.96, "HISS": 1.97, "r²SCAN": 0.89}, "its_width_at_0_K_eV": {"HSE06": 0.5, "DD-r²SCAN": 0.5, "HISS": 0.5, "r²SCAN": 0.49}, "absorbed_light_that_frees_the_carrier_eV": {"HSE06": 4.39, "DD-r²SCAN": 5.03, "HISS": 5.12, "r²SCAN": 3.7}, "direct_multiphonon_cross_section_at_300_K_cm²": {"HSE06": 1.2e-24, "r²SCAN": 3.9e-21}, "in_HSE06": {"coupling_eV_per_u½Å": 0.015, "coupling_taken_at": "O_N–Si_N(+2)", "Sommerfeld_factor_at_300_K": 0.00019, "coefficient_at_300_K_cm³_per_s": 1.4e-17, "cross_section_cm²": {"150 K": "under 1e-24", "450 K": 1.1e-23}}}, "agreement_between_methods": {"the_level_lies": {"in the gap's upper half": "HSE06, DD-r²SCAN and HISS", "in the gap's lower half": "r²SCAN"}, "the_lower_barrier_on_the_curves_is": {"the hole's": "HSE06 and r²SCAN"}, "the_electron's_capture_is": {"inverted": "HSE06, DD-r²SCAN, HISS and r²SCAN"}, "the_hole's_capture_is": {"inverted": "HSE06, DD-r²SCAN, HISS and r²SCAN"}, "range_of_λ_among_the_hybrids_as_percent_of_its_mean": 10}, "atoms_in_HSE06": {"orbital_that_takes_the_carrier": "By Löwdin's projections at x = 0.4 and one k-point, which can make like atoms differ, it has 51% on Si1 (mostly p) and 15% on N1 (mostly p), and 1% on the half of the atoms that is furthest from the defect.", "bonds_and_near_distances_that_change_most_Å_from_+2_to_+1": ["N1–Si1 1.904 → 2.750", "Si8–N1 1.876 → 1.767", "Si9–N1 1.876 → 1.767", "Si10–N1 1.876 → 1.767", "Si7–Si1 2.179 → 2.125", "Si6–Si1 2.179 → 2.125"], "columns": "atom | place at x = 0, in Å from the defect's middle | move to x = 1, in Å | moments at x = 0 and 1, in μB | Bader charges likewise", "nearest_atoms": ["Si1 | 0.00 0.00 1.70 | 0.00 0.00 -0.57 | 0.00 0.45 | 2.06 1.61", "O1 | 0.00 0.00 -1.70 | 0.00 0.00 -0.09 | 0.00 0.06 | -1.71 -1.73", "Si2 | -0.21 -1.81 -1.80 | -0.01 -0.01 0.01 | 0.00 0.02 | 3.19 3.19", "Si3 | -1.46 1.08 -1.80 | 0.00 0.01 0.01 | 0.00 0.02 | 3.19 3.19", "N1 | 0.00 0.00 3.60 | 0.00 0.00 0.28 | 0.00 0.08 | -2.37 -2.35", "Si5 | -1.72 1.21 1.13 | -0.01 0.02 -0.03 | 0.00 0.05 | 2.97 2.98", "Si6 | 1.91 0.88 1.13 | 0.03 0.00 -0.03 | 0.00 0.05 | 2.97 2.98", "Si7 | -0.19 -2.09 1.13 | -0.01 -0.02 -0.03 | 0.00 0.05 | 2.97 2.98", "N2 | 2.51 0.27 -0.37 | 0.10 0.06 -0.03 | 0.00 0.02 | -2.38 -2.39", "Si8 | -0.21 -1.83 3.95 | 0.00 0.08 0.01 | 0.00 0.01 | 3.17 3.18", "Si10 | 1.69 0.73 3.95 | -0.07 -0.04 0.01 | 0.00 0.01 | 3.17 3.18"], "Bader_electrons_on_no_atom_in_the_whole_cell": [3.04, 3.34]}, "curves_in_HSE06": {"columns": "x | Q in u½Å | the cell's energy in eV above its own minimum, of O_N–Si_N(+2) | of O_N–Si_N(+1). Brackets mark a point that the curve leaves out, as one charge's electrons are changing their state there or before it, and a dash one that wasn't obtained.", "points": ["-0.52 | -1.82 | 2.678 | 4.300", "-0.42 | -1.47 | 1.461 | 3.029", "-0.31 | -1.06 | 0.635 | 2.106", "-0.22 | -0.76 | 0.284 | 1.654", "0.00 | 0.00 | 0.000 | 0.987", "0.20 | 0.70 | 0.134 | 0.629", "0.40 | 1.39 | 0.422 | 0.362", "0.60 | 2.09 | 0.764 | 0.165", "0.80 | 2.78 | 1.115 | 0.042", "1.00 | 3.48 | 1.462 | 0.000", "1.37 | 4.76 | 2.116 | 0.155", "1.71 | 5.96 | 2.848 | 0.626", "2.04 | 7.10 | 3.750 | 1.423", "2.37 | 8.25 | 4.943 | 2.612"]}, "host_crystal": {"primitive_cell_Å": ["0.0000 0.0000 -2.9061", "3.8027 -6.5865 0.0000", "-7.6055 0.0000 0.0000"], "supercell_matrix": [[0, 2, 1], [0, 1, -1], [-4, -1, 0]], "nearest_image_Å": 13.2, "means_over_directions_in_r²SCAN": {"optical_permittivity": 4.02, "static_permittivity": 7.75, "mean_longitudinal_optical_phonon_meV": 130}, "masses_of_one_band_and_valley_in_HSE06": {"electron": {"density_of_states": 0.71, "harmonic_mean": 0.47}, "hole": {"density_of_states": 1.0, "harmonic_mean": 0.96}}}, "notes_on_the_results": {"notes_with_values_in_HSE06_unless_they_name_another_method": ["O_N–Si_N(+1) is never the lowest charge (a negative U), by at least 0.65 eV: +2 and 0 are equal at 2.53 eV from the valence band's edge, though their lowest states and its own aren't all on one kind of site.", "In the search for starts this pair at +2 and +1 lay above its separated parts at every Fermi level, so there it isn't bound, and would last only while they can't move.", "In DD-r²SCAN and HISS the level stops moving along the line before it reaches the valence band. An excited state, which an extended curve may follow, or other motions could still take it there, so this doesn't show that holes are captured slowly.", "In DD-r²SCAN the bound on the electron's barrier holds only on this straight line. Two parabolas with the mean relaxation energy would cross at under half that height, so a bent path may be far lower."]}, "run_times": ["HSE06 relaxation and search for lower electronic states in our DFT code, 3 runs (168 atoms): 19 to 24 s each on one H100.", "HSE06 in our DFT code: both charges' relaxations, the points of both curves, and the searches for lower electronic states (168 atoms): 148 s on one H100.", "HSE06 relaxation of the perfect supercell, and band edges in the primitive cell, in our DFT code (168 atoms): 12 s on one H200.", "HSE06 electron–phonon couplings with the band edges in our DFT code (168 atoms): 127 s on one H100.", "DD-r²SCAN in our DFT code: both charges' relaxations, the points of both curves, and the searches for lower electronic states (168 atoms): 197 s on one H100.", "DD-r²SCAN relaxation of the perfect supercell, and band edges in the primitive cell, in our DFT code (168 atoms): 16 s on one H200.", "HISS in our DFT code: both charges' relaxations, the points of both curves, and the searches for lower electronic states (168 atoms): 183 s on one H100.", "HISS relaxation of the perfect supercell, and band edges in the primitive cell, in our DFT code (168 atoms): 27 s on one H200.", "r²SCAN in our DFT code: both charges' relaxations, the points of both curves, and the searches for lower electronic states (168 atoms): 601 s on 32 vCPUs (AMD EPYC 9755).", "r²SCAN relaxation of the perfect supercell, and band edges in the primitive cell, in our DFT code (168 atoms): 9 s on 32 vCPUs (AMD EPYC)."]}